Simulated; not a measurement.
{"formula": "Li7SbO6", "space_group": "R3", "property": "Raman spectrum", "method": {"name": "harmonic modes at Γ, from force constants, Born charges and Raman tensors by perturbation theory in r²SCAN, with Placzek's formula for a powder's areas at 532 nm and 300 K, off resonance", "program": "The DFT code, with our own scripts for the modes, their symmetries and their areas", "known_error": "In our tests on 40 insulators, half of 110 measured Raman lines were met within 1.4%, and nine in ten within 7%; the line of largest area was the one that is measured strongest in 8 of 10 crystals (whose spectra we took from memory), and no efficiency was set against a measured one."}, "notes": ["Strongest means of largest area. Widths aren't calculated, and a narrow line may stand taller.", "Only a few kinds of bond are examined in naming a mode's motion, so it may also stretch others.", "The values leave out spin–orbit coupling.", "The remaining notes are on the crystal's structure and ground state.", "A real form can lie above another if it is made at high pressure or temperature. DFT can also misrank two forms, as r²SCAN puts rutile above anatase, and hcp Co above bcc.", "The gap in r²SCAN is typically 20 to 30% too narrow, by our tests."], "values": {"lines_allowed_by_symmetry": 26, "strongest_line_cm-1": 700, "strongest_line_percent_of_area": 38, "strongest_line_efficiency_1e-9_per_cm_per_sr": 60, "total_efficiency_1e-9_per_cm_per_sr": 160, "lines": [{"frequency_cm-1": 191, "symmetry": "E", "area_percent_of_strongest": 9, "kinetic_energy_and_motion": "O 63%, Li 37%"}, {"frequency_cm-1": 243, "symmetry": "E", "area_percent_of_strongest": 4, "kinetic_energy_and_motion": "Li 53%, O 32%, Sb 15%"}, {"frequency_cm-1": 247, "symmetry": "A", "area_percent_of_strongest": 3, "kinetic_energy_and_motion": "Li 62%, O 29%"}, {"frequency_cm-1": 277, "symmetry": "E", "area_percent_of_strongest": 7, "kinetic_energy_and_motion": "Li 61%, O 33%"}, {"frequency_cm-1": 307, "symmetry": "E", "area_percent_of_strongest": 5, "kinetic_energy_and_motion": "Li 54%, O 37%"}, {"frequency_cm-1": 324, "symmetry": "A", "area_percent_of_strongest": 1, "kinetic_energy_and_motion": "O 57%, Li 34%"}, {"frequency_cm-1": 343, "symmetry": "A", "area_percent_of_strongest": 1, "kinetic_energy_and_motion": "O 61%, Li 23%, Sb 16%"}, {"frequency_cm-1": 346, "symmetry": "E", "area_percent_of_strongest": 3, "kinetic_energy_and_motion": "Li 51%, O 43%; stretches Li–O"}, {"frequency_cm-1": 359, "symmetry": "A", "area_percent_of_strongest": 1, "kinetic_energy_and_motion": "O 87%"}, {"frequency_cm-1": 386, "symmetry": "A", "area_percent_of_strongest": 2, "kinetic_energy_and_motion": "Li 61%, O 31%"}, {"frequency_cm-1": 389, "symmetry": "E", "area_percent_of_strongest": 2, "kinetic_energy_and_motion": "Li 63%, O 31%"}, {"frequency_cm-1": 432, "symmetry": "E", "area_percent_of_strongest": 12, "kinetic_energy_and_motion": "O 61%, Li 39%; stretches Li–O"}, {"frequency_cm-1": 439, "symmetry": "A", "area_percent_of_strongest": 5, "kinetic_energy_and_motion": "Li 70%, O 29%; stretches Li–O"}, {"frequency_cm-1": 445, "symmetry": "A", "area_percent_of_strongest": 3, "kinetic_energy_and_motion": "Li 77%, O 22%; stretches Li–O"}, {"frequency_cm-1": 449, "symmetry": "E", "area_percent_of_strongest": 9, "kinetic_energy_and_motion": "O 59%, Li 41%; stretches Li–O"}, {"frequency_cm-1": 477, "symmetry": "A", "area_percent_of_strongest": 4, "kinetic_energy_and_motion": "Li 60%, O 37%"}, {"frequency_cm-1": 483, "symmetry": "E", "area_percent_of_strongest": 5, "kinetic_energy_and_motion": "Li 73%, O 27%; stretches Li–O"}, {"frequency_cm-1": 519, "symmetry": "A", "area_percent_of_strongest": 10, "kinetic_energy_and_motion": "Li 76%, O 23%"}, {"frequency_cm-1": 539, "symmetry": "E", "area_percent_of_strongest": 11, "kinetic_energy_and_motion": "O 81%, Li 19%"}, {"frequency_cm-1": 574, "symmetry": "A", "area_percent_of_strongest": 10, "kinetic_energy_and_motion": "Li 73%, O 26%; stretches Li–O"}, {"frequency_cm-1": 576, "symmetry": "E", "area_percent_of_strongest": 10, "kinetic_energy_and_motion": "Li 83%, O 16%; stretches Li–O"}, {"frequency_cm-1": 581, "symmetry": "A", "area_percent_of_strongest": 2, "kinetic_energy_and_motion": "Li 68%, O 32%"}, {"frequency_cm-1": 599, "symmetry": "E", "area_percent_of_strongest": 3, "kinetic_energy_and_motion": "O 46%, Li 46%"}, {"frequency_cm-1": 615, "symmetry": "A", "area_percent_of_strongest": 37, "kinetic_energy_and_motion": "Li 49%, O 46%"}, {"frequency_cm-1": 656, "symmetry": "E", "area_percent_of_strongest": 4, "kinetic_energy_and_motion": "Li 63%, O 36%; stretches Li–O"}, {"frequency_cm-1": 700, "symmetry": "A", "area_percent_of_strongest": 100, "kinetic_energy_and_motion": "O 83%, Li 15%"}], "optical_modes_by_where_symmetry_allows_them": {"Raman and infrared": "13A + 13E"}, "mean_electronic_permittivity": 2.98}, "structure": {"cell": {"a": 5.535, "c": 14.513}, "sites": [["Li", "3a", 0, 0, 0], ["Li", "9b", 0.0058, 0.3906, 0.4609], ["Li", "9b", 0.0161, 0.7322, 0.565], ["Sb", "3a", 0, 0, 0.3475], ["O", "9b", 0.0484, 0.6738, 0.0962], ["O", "9b", 0.0573, 0.3538, 0.9325]], "relaxed_in": "r²SCAN", "starting_structure": "a calculated one from the Materials Project"}, "ground_state": {"method": "r²SCAN", "program": "dft", "energy_above_hull_meV_per_atom": 23, "magnetic_order": "none"}, "notes_on_the_results": {"notes": ["In the vibration at 700 cm⁻¹, with the largest move of an atom taken as 0.1 Å, the first-order changes of length include −0.06 to +0.16 Å for Li–O (1.85 to 2.07 Å long, and changing most at 1.85) and −0.10 to −0.03 Å for Sb–O (1.99 to 2.02 Å long, and changing most at 1.99).", "For the three strongest lines, the sites with at least 15% of the kinetic energy are: O1 (73%) in the A line at 700 cm⁻¹; O2 (44%), Li2 (27%) and Li3 (18%) in the A line at 615 cm⁻¹; O2 (37%), O1 (24%), Li3 (23%) and Li2 (16%) in the E line at 432 cm⁻¹. An element's sites are numbered in the structure's order.", "Polar modes are given at their transverse frequencies, with only the Raman area that is scattered within about 15 cm⁻¹ of those. Their longitudinal and oblique waves scatter at other frequencies, up to 784 cm⁻¹, and are left out of the lines, the total and the shares.", "A separate calculation of its harmonic spectrum, by frozen waves, found no imaginary mode at its own wavevectors.", "The remaining notes are on the crystal's structure and ground state.", "Another structure of this formula, one from the Materials Project in space group P1, lies 17 meV per atom below the crystal."]}, "run_times": {"this_property": ["r²SCAN DFPT Γ-point phonons, permittivity and Born charges with their ground state (14 atoms, 4×4×4 k-mesh, further k-points of its own for the field's response): 16 s on 16 vCPUs (AMD EPYC).", "r²SCAN DFPT Raman tensors and χ⁽²⁾ with their ground state (14 atoms, 3×3×3 k-mesh, 4×4×4 k-mesh for the density and further k-points of its own for the field's response): 30 s on 16 vCPUs (AMD EPYC).", "Together these used 12 vCPU-minutes."]}}